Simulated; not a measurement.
{"property": "hyperfine couplings of a paramagnetic defect, as ESR and ENDOR would see them", "host": "β-Ga₂O₃", "formula": "Ga2O3", "defect": "Ge on a site of Ga next to Mg on a site of Ga", "symbol": "Ge_Ga–Mg_Ga", "charge": 1, "spin_S": "1/2", "lies_on": "site 1 of Ga's 2 kinds (4 O at a mean 1.84 Å in the crystal) and site 2 of Ga's 2 kinds (6 O at a mean 2.00 Å in the crystal)", "method": "Every coupling is calculated by DFT, and not measured, in the plane-wave PAW program VASP 6.6.1 (a patched build), with the tensors as in Szász, Hornos, Marsman and Gali (Phys. Rev. B 88, 075202). Each is under its method's name: the screened hybrid HSE06; DD-PBE0, an unscreened hybrid with a share of 1/ε∞ = 0.265 of exact exchange (with ε∞ from r²SCAN in our DFT code); the meta-GGA r²SCAN; or the GGA PBEsol. With less exact exchange a trapped carrier tends to spread further. The cell has 170 sites, on r²SCAN's lattice from our DFT code, with the Γ point alone, a cutoff of 405 eV and the PAW files Ga_d_GW, Ge_d_GW, Mg_pv and O. The starting structure and the spin came from an earlier search over sites, shapes and spins, in r²SCAN and HSE06 in our DFT code. HSE06 relaxed it at that spin, aiming at forces under 0.05 eV/Å. Each method was then made self-consistent at that one structure and spin, from HSE06's orbitals. The contact term includes VASP's perturbative term for the core's polarisation at O, which VASP finds with a GGA's potential in every method. It leaves out the frozen core's polarisation at Ga, Ge and Mg. The calculation is scalar-relativistic, with no spin–orbit coupling, and so has no g shift and no orbital term. It has no vibrations either. Nuclear spins, moments and abundances are from EasySpin's table, after Stone (IAEA INDC(NDS)-0658 and 0650).", "lab_check": "For nuclei other than transition-metal guests' own, the method passed its check against 73 measured couplings of 45 centres: HSE06's median error in a coupling's size was 7%, with 65 within 30%. DD-PBE0's was 7%, r²SCAN's 10% and PBEsol's 19%. HSE06's median error in 16 measured quadrupole couplings' sizes was 8%, and 58 of 71 centres had the point group of their source's model. Signs weren't checked, and many of the measured values were read from abstracts or from others' tables. Another 8 measured centres have no finished calculation.", "known_error": "In tests in HSE06 on a few centres, the largest coupling of the atom with the most spin changed by up to 7% in a cell twice as large (5 centres, in SiC, AlN, Si₃N₄ and HfO₂), by up to 3% with a higher cutoff and finer grids (9 centres), and by under 1% when relaxed further (10). In the first two of those tests, weaker couplings changed by up to 11% and 6%. All of those were at the Γ point. For five more centres in smaller cells of InGaZnO₄, In₂O₃ and ZnO, three of them at a mean-value point, the higher cutoff and finer grids changed none by over 4%. In narrower gaps the spin reaches further, and the errors are larger: for Se⁺ in Si, in PBEsol, 512 sites on a mesh changed the nearest Si's coupling by about 20%, and a weaker one by over a factor of two. Each PAW file was tested on a few small radicals or free ions, against all-electron X2C in PySCF in the same functional, with the coupling's operator by our own code. Each isotope below has VASP's error in a for the worst test with s-like spin, and for the worst with pure p or d spin, whose a comes from polarisation alone, where there was such a test. Those errors are percentages of the all-electron HSE06 value, and a positive one lies on the side away from zero. With p or d spin, much of r²SCAN's and PBEsol's difference from HSE06 in a is this error in the core's treatment, so b and the atoms' spins compare the functionals more fairly. The field gradients weren't tested in that way. Quadrupole couplings of B, Zn, Ga, Ge and In may be somewhat off. Searching 61 defects again, with three times the random moves, found a lower state at 7 of their 183 stable charges (4%).", "definitions": "Couplings are for H = S·A·I, with the state's whole spin S, and include the sign of the isotope's magnetic moment. The isotropic part a is the contact term. The axial part b is half of the dipolar principal value of largest size, so an axial tensor has a + 2b along its axis and a − b across it. At g = 2, 28.0 MHz splits a line by 1 mT. Vzz is the electric field gradient's principal value of largest size, and η is |Vxx − Vyy|/|Vzz|. In the methods other than HSE06, b and Vzz are from the principal values whose axes lie nearest to HSE06's. An atom's spin is the net spin, in electrons, of all the space that is nearer to it than to any other atom, so a vacancy's is shared among its neighbours. The parts by angular momentum are those within its PAW sphere, which misses much of a diffuse orbital and can take in some of a neighbour's. Places are in Å from the defect's middle. They and the axes are in the Cartesian frame of the primitive cell below. A small v is a vacancy.", "structure_in_HSE06": {"in_words": "One Ge lies on a 4-fold site of Ga, with 4 O at 1.73 to 1.77 Å. One Mg lies on a 6-fold site of Ga, with 6 O at 1.99 to 2.11 Å. Those two atoms are 3.35 Å apart.", "atoms_as_element_x_y_z_spin": ["Ge 0.09 0.78 1.48 0.00", "Mg -0.09 -0.78 -1.48 0.00", "O -0.35 0.81 -0.19 0.00", "O 1.04 2.23 1.79 0.00", "O 1.04 -0.70 1.72 0.01", "O -1.19 0.76 2.71 0.00", "O -0.35 -2.32 -0.26 0.01", "O -2.00 -0.75 -2.17 0.00", "O 2.00 -0.75 -1.30 0.58", "O 0.11 -2.35 -2.87 0.00", "O 0.11 0.83 -2.83 0.00", "O 2.41 -0.76 -3.60 0.38"]}, "spin_on_all_atoms_by_element": {"HSE06": {"Ga": -0.02, "Ge": 0.0, "Mg": 0.0, "O": 1.03}, "DD-PBE0": {"Ga": -0.02, "Ge": 0.0, "Mg": 0.0, "O": 1.03}, "r²SCAN": {"Ga": -0.03, "Ge": 0.0, "Mg": 0.0, "O": 1.03}, "PBEsol": {"Ga": -0.01, "Ge": 0.0, "Mg": 0.0, "O": 1.02}}, "isotopes": {"²⁵Mg": {"I": "5/2", "γ/2π_MHz/T": -2.608, "Q_barn": 0.199, "natural_abundance_percent": 10.0, "tests_on_radicals": {"with s-like spin": {"all_electron_a_in_HSE06_MHz": -177, "VASP's_error_percent": {"HSE06": 0, "r²SCAN": -6, "PBEsol": 0}}, "VASP's_error_in_b_in_HSE06_percent": 1}}, "⁷³Ge": {"I": "9/2", "γ/2π_MHz/T": -1.49, "Q_barn": -0.19, "natural_abundance_percent": 7.73, "tests_on_radicals": {"with s-like spin": {"all_electron_a_in_HSE06_MHz": -209, "VASP's_error_percent": {"HSE06": -3, "r²SCAN": -4, "PBEsol": 0}}, "with pure p spin": {"all_electron_a_in_HSE06_MHz": -60.2, "VASP's_error_percent": {"HSE06": -12, "r²SCAN": -18, "PBEsol": 1}}, "VASP's_error_in_b_in_HSE06_percent": -1}}, "¹⁷O": {"I": "5/2", "γ/2π_MHz/T": -5.774, "Q_barn": -0.0256, "natural_abundance_percent": 0.038, "tests_on_radicals": {"with s-like spin": {"all_electron_a_in_HSE06_MHz": -275, "VASP's_error_percent": {"HSE06": 3, "r²SCAN": 15, "PBEsol": 6}}, "with pure p spin": {"all_electron_a_in_HSE06_MHz": -58.8, "VASP's_error_percent": {"HSE06": 5, "r²SCAN": 69, "PBEsol": 19}}, "VASP's_error_in_b_in_HSE06_percent": 2}}, "⁶⁹Ga": {"I": "3/2", "γ/2π_MHz/T": 10.248, "Q_barn": 0.171, "natural_abundance_percent": 60.108, "tests_on_radicals": {"with s-like spin": {"all_electron_a_in_HSE06_MHz": 1783, "VASP's_error_percent": {"HSE06": -1, "r²SCAN": -3, "PBEsol": 0}}, "with pure p spin": {"all_electron_a_in_HSE06_MHz": -310, "VASP's_error_percent": {"HSE06": 22, "r²SCAN": 31, "PBEsol": 5}}, "VASP's_error_in_b_in_HSE06_percent": -2}}}, "about_the_shells": "No symmetry was imposed on the runs. The approximate point group has those of the crystal's operations that keep the nearby atoms within 0.07 Å (0.2 Å in a flexible network, if its bonds match), and the main spins and their couplings within 15%, in HSE06 or on a mesh if one was run. Spins and tensors are averaged over it, since the supercell and its k-point often have less symmetry than the defect. Where they split like nuclei by more than that, the group found is too low. A shell is the nuclei of one element that lie about as far from the defect's middle and whose principal values match within about 5% of the largest, by symmetry or by chance. Its values are their mean, and its place, neighbours and axis are those of one of them. Only the defect's own atoms, those with the most spin and the most strongly coupled are given, and none that lies nearly as close to the defect's image in the next cell. The values are for one frozen structure, whose spin can be gathered on fewer atoms than ESR finds. A real centre that hops or tunnels between like distortions shows their average, and one on another of the host's sites may differ.", "approximate_point_group": "C1", "shells": [{"nucleus": "²⁵Mg", "count": 1, "role": "the defect's own", "place_Å": "-0.09 -0.78 -1.48", "from_the_nearest_atom_with_the_most_spin_Å": 2.1, "neighbours": "6 O at 1.99 to 2.11 Å", "spin_on_each_atom": {"HSE06": -0.003, "DD-PBE0": -0.003, "r²SCAN": -0.003, "PBEsol": -0.002}, "spin_in_its_sphere_in_HSE06": {"s": -0.001, "p": -0.001}, "isotropic_a_MHz": {"HSE06": 1.47, "DD-PBE0": 1.46, "r²SCAN": 1.53, "PBEsol": 1.46}, "axial_b_MHz": {"HSE06": -0.21, "DD-PBE0": -0.21, "r²SCAN": -0.17, "PBEsol": -0.16}, "principal_values_in_HSE06_MHz": [1.71, 1.65, 1.05], "axis_of_b_in_HSE06": "1.00 0.03 -0.03", "quadrupole_coupling_eQVzz/h_MHz": {"HSE06": -4.65, "DD-PBE0": -4.65, "r²SCAN": -4.25, "PBEsol": -3.66}, "η_in_HSE06": 0.61}, {"nucleus": "⁷³Ge", "count": 1, "role": "the defect's own", "place_Å": "0.09 0.78 1.48", "from_the_nearest_atom_with_the_most_spin_Å": 3.71, "neighbours": "4 O at 1.73 to 1.77 Å", "spin_on_each_atom": {"HSE06": 0.0, "DD-PBE0": 0.0, "r²SCAN": 0.0, "PBEsol": 0.0}, "isotropic_a_MHz": {"HSE06": 0.26, "DD-PBE0": 0.24, "r²SCAN": 0.38, "PBEsol": 0.35}, "axial_b_MHz": {"HSE06": -0.05, "DD-PBE0": -0.05, "r²SCAN": -0.05, "PBEsol": -0.05}, "principal_values_in_HSE06_MHz": [0.3, 0.3, 0.16], "quadrupole_coupling_eQVzz/h_MHz": {"HSE06": 26.5, "DD-PBE0": 26.6, "r²SCAN": 25.4, "PBEsol": 25.1}, "η_in_HSE06": 0.5}, {"nucleus": "¹⁷O", "count": 1, "role": "the one with the most spin in HSE06", "place_Å": "2.00 -0.75 -1.30", "neighbours": "2 Ga at 1.90 Å and 1 Mg at 2.10 Å", "spin_on_each_atom": {"HSE06": 0.577, "DD-PBE0": 0.586, "r²SCAN": 0.512, "PBEsol": 0.436}, "spin_in_its_sphere_in_HSE06": {"s": 0.013, "p": 0.486}, "isotropic_a_MHz": {"HSE06": -75.2, "DD-PBE0": -76.7, "r²SCAN": -91.1, "PBEsol": -40.3}, "core's_part_of_a_in_HSE06_MHz": 78.7, "axial_b_MHz": {"HSE06": -91.9, "DD-PBE0": -93.3, "r²SCAN": -81.5, "PBEsol": -67.5}, "principal_values_in_HSE06_MHz": [-259, 17.2, 16.2], "axis_of_b_in_HSE06": "-0.23 -0.01 0.97", "quadrupole_coupling_eQVzz/h_MHz": {"HSE06": -7.13, "DD-PBE0": -7.35, "r²SCAN": -5.56, "PBEsol": -3.61}, "η_in_HSE06": 0.49}, {"nucleus": "¹⁷O", "count": 1, "place_Å": "2.41 -0.76 -3.60", "from_the_nearest_atom_with_the_most_spin_Å": 2.34, "neighbours": "3 Ga at 1.91 to 2.04 Å", "spin_on_each_atom": {"HSE06": 0.38, "DD-PBE0": 0.377, "r²SCAN": 0.368, "PBEsol": 0.336}, "spin_in_its_sphere_in_HSE06": {"s": 0.011, "p": 0.328}, "isotropic_a_MHz": {"HSE06": -71.2, "DD-PBE0": -72.4, "r²SCAN": -78.1, "PBEsol": -41.3}, "core's_part_of_a_in_HSE06_MHz": 53.8, "axial_b_MHz": {"HSE06": -62.4, "DD-PBE0": -62.1, "r²SCAN": -59.8, "PBEsol": -52.7}, "principal_values_in_HSE06_MHz": [-196, -8.82, -8.65], "axis_of_b_in_HSE06": "-0.22 0.00 0.98", "quadrupole_coupling_eQVzz/h_MHz": {"HSE06": -2.32, "DD-PBE0": -2.3, "r²SCAN": -1.88, "PBEsol": -0.93}, "η_in_HSE06": 0.15}, {"nucleus": "⁶⁹Ga", "count": 1, "place_Å": "2.96 0.81 -0.84", "from_the_nearest_atom_with_the_most_spin_Å": 1.9, "neighbours": "4 O at 1.82 to 1.90 Å", "spin_on_each_atom": {"HSE06": -0.005, "DD-PBE0": -0.005, "r²SCAN": -0.005, "PBEsol": -0.003}, "spin_in_its_sphere_in_HSE06": {"s": -0.003, "p": -0.007, "d": 0.003}, "isotropic_a_MHz": {"HSE06": -56.9, "DD-PBE0": -56.9, "r²SCAN": -59.1, "PBEsol": -46.9}, "axial_b_MHz": {"HSE06": -0.79, "DD-PBE0": -0.79, "r²SCAN": -1.08, "PBEsol": -1.13}, "principal_values_in_HSE06_MHz": [-58.4, -56.7, -55.4], "quadrupole_coupling_eQVzz/h_MHz": {"HSE06": 29.1, "DD-PBE0": 29.4, "r²SCAN": 26.7, "PBEsol": 25.0}, "η_in_HSE06": 0.71}, {"nucleus": "⁶⁹Ga", "count": 1, "place_Å": "2.94 -2.33 -0.84", "from_the_nearest_atom_with_the_most_spin_Å": 1.9, "neighbours": "4 O at 1.82 to 1.90 Å", "spin_on_each_atom": {"HSE06": -0.005, "DD-PBE0": -0.005, "r²SCAN": -0.005, "PBEsol": -0.003}, "spin_in_its_sphere_in_HSE06": {"s": -0.003, "p": -0.007, "d": 0.003}, "isotropic_a_MHz": {"HSE06": -55.7, "DD-PBE0": -55.7, "r²SCAN": -57.9, "PBEsol": -46.6}, "axial_b_MHz": {"HSE06": -0.73, "DD-PBE0": -0.72, "r²SCAN": -1.01, "PBEsol": -1.09}, "principal_values_in_HSE06_MHz": [-57.2, -55.6, -54.4], "quadrupole_coupling_eQVzz/h_MHz": {"HSE06": 30.8, "DD-PBE0": 31.1, "r²SCAN": 28.4, "PBEsol": 26.7}, "η_in_HSE06": 0.56}, {"nucleus": "⁶⁹Ga", "count": 1, "place_Å": "1.44 -2.32 -4.12", "from_the_nearest_atom_with_the_most_spin_Å": 3.27, "neighbours": "4 O at 1.82 to 1.91 Å", "spin_on_each_atom": {"HSE06": -0.004, "DD-PBE0": -0.004, "r²SCAN": -0.004, "PBEsol": -0.002}, "spin_in_its_sphere_in_HSE06": {"s": -0.002, "p": -0.004, "d": 0.002}, "isotropic_a_MHz": {"HSE06": -39.6, "DD-PBE0": -39.2, "r²SCAN": -44.5, "PBEsol": -35.6}, "axial_b_MHz": {"HSE06": 0.58, "DD-PBE0": 0.56, "r²SCAN": 0.9, "PBEsol": 1.02}, "principal_values_in_HSE06_MHz": [-40.6, -39.8, -38.5], "axis_of_b_in_HSE06": "-0.05 0.19 0.98", "quadrupole_coupling_eQVzz/h_MHz": {"HSE06": 26.1, "DD-PBE0": 26.2, "r²SCAN": 24.7, "PBEsol": 23.5}, "η_in_HSE06": 0.95}, {"nucleus": "⁶⁹Ga", "count": 1, "place_Å": "1.43 0.80 -4.10", "from_the_nearest_atom_with_the_most_spin_Å": 3.25, "neighbours": "4 O at 1.82 to 1.91 Å", "spin_on_each_atom": {"HSE06": -0.004, "DD-PBE0": -0.004, "r²SCAN": -0.004, "PBEsol": -0.002}, "spin_in_its_sphere_in_HSE06": {"s": -0.002, "p": -0.004, "d": 0.002}, "isotropic_a_MHz": {"HSE06": -38.8, "DD-PBE0": -38.3, "r²SCAN": -43.0, "PBEsol": -34.0}, "axial_b_MHz": {"HSE06": 0.56, "DD-PBE0": 0.56, "r²SCAN": 0.8, "PBEsol": 0.83}, "principal_values_in_HSE06_MHz": [-39.8, -38.9, -37.7], "axis_of_b_in_HSE06": "-0.15 -0.12 0.98", "quadrupole_coupling_eQVzz/h_MHz": {"HSE06": 25.6, "DD-PBE0": 25.7, "r²SCAN": 24.2, "PBEsol": 23.2}, "η_in_HSE06": 0.96}], "agreement_between_methods": {"about": "Each is against HSE06. The overlap is 1 − Σ|s − s′|/Σ(|s| + |s′|) over all atoms, and is 1 where their spins are the same. The counts and the mean are over the shells above that have a principal value of 5 MHz or more in HSE06, and the mean is of the changes' sizes, in the principal value whose axis lies nearest to that of HSE06's largest. DD-PBE0 has nearly HSE06's share of exact exchange in this host, so their agreement is little test.", "DD-PBE0": {"overlap_of_the_atoms'_spins": 0.99, "shells_with_the_same_sign_of_a": "6 of 6", "same_strongest_shell": true, "mean_change_in_the_largest_principal_value_percent": 1}, "r²SCAN": {"overlap_of_the_atoms'_spins": 0.93, "shells_with_the_same_sign_of_a": "6 of 6", "same_strongest_shell": true, "mean_change_in_the_largest_principal_value_percent": 6}, "PBEsol": {"overlap_of_the_atoms'_spins": 0.82, "shells_with_the_same_sign_of_a": "6 of 6", "same_strongest_shell": true, "mean_change_in_the_largest_principal_value_percent": 18}}, "host_crystal": {"space_group": "C2/m", "primitive_cell_Å": ["0.0000 3.0398 0.0000", "-1.3888 0.0000 5.6410", "6.1283 -1.5199 0.0022"], "supercell_matrix": [[-2, -2, -1], [-4, 1, 0], [1, -1, -2]], "nearest_image_Å": 12.6}, "run_times": ["a rough start in PBEsol or PBEsol+U, an HSE06 relaxation, and the couplings in HSE06 and then in the three other methods, in VASP (170 atoms): 8,550 s on 32 vCPUs (AMD EPYC)."]}